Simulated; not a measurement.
{"formula": "CsPaSe2Cl", "space_group": "P2_1/m", "property": "magnetic ordering temperature, exchange couplings and magnons", "method": {"name": "r²SCAN+rVV10 fit to collinear orders' energies, with a classical Monte Carlo", "program": "The DFT code and UppASD 6.0.2", "known_error": "Our tests had too few crystals with such spins to give its error."}, "notes": ["These values belong to the calculated collinear order, which may well not be the real one, and another order would have others.", "The couplings are from the energies of collinear orders, with the relaxed crystal held. 13 runs were made, in cells of up to 20 atoms. The k-meshes have 24 to 48 points.", "The Curie–Weiss temperature is much rougher than an ordering temperature, and can have the wrong sign where couplings compete.", "With the same couplings, quantum spins S would have mean-field and Curie–Weiss temperatures (S + 1)/S times as large as these classical ones.", "The remaining notes are on the crystal's structure and ground state.", "Few compounds of Pa have been made, so a missing competing phase is likelier than usual.", "A partly filled 5f shell has several states in r²SCAN, and a calculation can end in one that is up to 0.1 eV per atom above the lowest, with another gap and another ranking of the magnetic orders.", "r²SCAN puts the filled 5f levels of protactinium too high and the empty ones too low, so the real gap may be much wider than r²SCAN's.", "With spin–orbit coupling a gap in r²SCAN+rVV10 is usually too narrow, so it needn't be nearer the real one than the gap without.", "r²SCAN+rVV10 can choose the wrong magnetic order, or give one to a crystal that really has none."], "caution": "Some of these results are doubtful; see the notes after them.", "structure": {"cell": {"a": 9.139, "b": 4.256, "c": 9.489, "beta": 102.68}, "sites": [["Cs", "2e", 0.1799, 0.25, 0.2899], ["Pa", "2e", 0.6794, 0.25, 0.1424], ["Se", "2e", 0.1338, 0.25, 0.8967], ["Se", "2e", 0.5342, 0.25, 0.8349], ["Cl", "2e", 0.7939, 0.25, 0.4251]], "relaxed_in": "r²SCAN+rVV10", "starting_structure": "a calculated one from the Alexandria database"}, "values": {"neel_temperature_K": null}, "ground_state": {"method": "r²SCAN+rVV10", "program": "dft", "energy_above_hull_meV_per_atom": 45, "magnetic_order": "antiferromagnetic", "kind_of_order_is_decided_in_this_method": false}, "notes_on_the_results": {"notes": ["Because of the f moments of Pa, none of the figures below is given as a value.", "They are fitted to E = −Σ J e·e over pairs of unit vectors, so a positive J favours parallel spins. There are 5 couplings, out to 8.4 Å, which take in those of longer bonds. Of the couplings, 2 are too small to tell from none, and taken as none. The fit has no separate term for one bond within that reach, at 7.41 Å, so its coupling is either missing or taken in by others. The model lacks a coupling between spins two steps apart along a row of neighbours, at 8.5 Å, which no order in a merely doubled cell can show. The fit misses the energies by 0.00 meV per spin, where those energies span 1.6 meV per spin. The spins are Pa 1.0 μB, by the orders' net moments. Spin–orbit coupling is left out, and the functional describes the f moments of Pa badly, so what follows may be far from the truth.", "The chief couplings in meV, each with the first atom's number of such neighbours and how their spins lie: Pa–Pa −0.60 (2 at 4.26 Å, opposed), +0.42 (2 at 4.32 Å, half opposed), −0.02 (2 at 7.29 Å, half opposed).", "All of one atom's couplings add up to: Pa +1.20 meV. In such a sum each counts as positive where it favours this order. In the model, parallel spins lie 0.79 meV per spin above this order, with the structure held.", "Cooled in UppASD, the model ends in a spiral or canted state, 0.04 meV per spin below this order. That gain is 6.5% of the cooled state's energy. In that state the Pa–Pa pairs at 4.32 Å that are opposed in this order have a mean cosine of +0.20, and the Pa–Pa pairs at 4.32 Å that are parallel in this order have a mean cosine of +0.19.", "In a classical Monte Carlo (UppASD) the cooled state orders at 0.53 K, against 4.9 K in mean field. That state isn't the collinear order that was calculated. Its couplings of over a twentieth of the strongest join the spins only into chains. The Monte Carlo's figure then rests on what little holds the order together, and on the shape of the sample that was simulated, so it isn't given as a value. Whether and where the real crystal orders would also depend on quantum fluctuations and on the anisotropy, which is left out. The Curie–Weiss temperature is −1.5 K for these classical spins.", "The remaining notes are on the crystal's structure and ground state.", "The crystal's relaxation moved far from the starting structure.", "The ground state's moments on protactinium are the spins alone, without the orbital moments that spin–orbit coupling brings. The real moments on protactinium, and their order, may be quite different, or they may vanish.", "The magnetic order is undecided, since the lowest states are too close to rank with confidence.", "The gap depends on the order: in r²SCAN+rVV10 and on the same k-points, another state, with a net moment of 1.0 μB per formula unit, has a gap that is 0.11 eV narrower."]}, "run_times": {"this_property": ["r²SCAN+rVV10 single point, 11 runs (20 atoms, spin-polarised): from 9 s (30 k-points) to 35 s (24 k-points) on 16 vCPUs, summing to 4.8 min.", "r²SCAN+rVV10 single point, 2 runs (10 atoms, 48 k-points, spin-polarised): 55 to 89 s each on 4 vCPUs (Intel Xeon).", "UppASD, classical Heisenberg Monte Carlo temperature scan with the model's ground state (4 spins and 12 couplings per cell, supercells of some thousands of spins): 31 s on 16 vCPUs (Intel Xeon).", "Together these used 94 vCPU-minutes."]}}